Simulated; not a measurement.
{"material": "amorphous SiO₂/largely crystalline HfO₂ with an oxide layer of 50% Ce and 50% Gd, at 10.9×10¹⁴ cations/cm²", "family": "thinner and thicker dipole layers between amorphous silica and largely crystalline hafnia", "design": {"dopant": "Ce", "codopant": "Gd", "share": 50, "cations": 12}, "added_cations_1e14_per_cm2": {"Ce": 5.44, "Gd": 5.44}, "method": "Learned potentials made this structure. NEP89 quenched the two films, and PET-MAD relaxed them, and then, with every mass set to 25 u, melted the middle of the stack at 5000 K, held it at 3200 K for 4.5 ps, cooled it to 1400 K in 9 ps and then to 100 K, and relaxed it. r²SCAN in VASP at 420 eV (PAW, Γ point, dipole correction) then relaxed it for up to 12 steps, towards 0.12 eV/Å. Atoms tagged 0 stayed where the potentials put them, and those tagged 2 moved as one body. A threshold shift is the vacuum step of a blank, which is the same stack with a layer of HfO₂, less this stack's. The learned potential is poor for open 4f shells, so it melted Y in place of Gd, and only the DFT relaxation tells the two apart. There Gd is trivalent, with its 4f electrons held in the core, so their levels are left out of the gap. Our DFT code has no PAW file of Eu, Gd or Yb with 4f in the core, so VASP calculated these cells. The undoped ones are our DFT code's. The blank's layer has as many cations as this one. What HSE06 adds to the blank is taken from a blank with eight. No cell was tested for whether bonds still join the silica to the hafnia.", "check_against_measurements": "At this dose the method failed its check. With La, Al and Y, mean shifts from the blank were 0.37 V off, where predicting no shift gives 0.29, though the three came out in the measured order. From the stack with no layer, which wasn't the check's zero, they were 0.20 V off. The measured values were interpolated or scaled from other doses, and the other elements and quantities are unchecked at this one. No measured shift was compared for Ce. Measured with Gd alone, in other stacks: about −0.35 V from a cap of unknown dose, though +0.11 V without the gate's silicon overlayer (Caraveo-Frescas et al., Applied Physics Letters, 2012).", "limits": "There is no silicon channel, gate metal or fixed charge, and the layer was put at the interface by hand. The potentials have no explicit long-range electrostatics. PET-MAD's energies favour large dipoles more than r²SCAN's do, so it probably exaggerates differences between layers. The slab's free faces can set its gap. The melt's height is fixed by an assumed volume for each oxide, which the added thickness mostly repeats.", "note": "This is one small glass. Its step scatters from glass to glass by 0.6 to 1.2 V, depending on the layer, so only the mean of many is a prediction. A state's shares are of its weight inside VASP's PAW spheres, and another division would give other shares.", "zero_of_the_shifts": "The blank only adds HfO₂ to HfO₂, which should shift nothing, yet its vacuum step lies 0.41 ± 0.05 V from that of the stack with no layer, for an unknown cause. So the zero of these shifts is unsure by about that much, and those from the blank were mostly more negative than the measured ones.", "threshold_shift_of_all_cells_V": {"mean": -0.702, "standard_error": 0.07, "cells": 125, "mean_from_the_stack_with_no_layer": -0.285}, "r2SCAN": {"vacuum_step_hafnia_less_silica_eV": -0.472, "slab_gap_eV": 0.865, "highest_filled_state_shares": {"O": 0.93, "Si": 0.0, "Hf": 0.06, "Gd": 0.01, "Ce": 0.01}, "lowest_empty_state_shares": {"O": 0.01, "Si": 0.0, "Hf": 0.0, "Gd": 0.0, "Ce": 0.99}, "threshold_shift_V": -1.214, "largest_force_left_eV_per_angstrom": 0.086, "dopants": {"Ce": {"effective_coordination_number": 4.59, "oxygen_bond_angstrom": 2.213, "share_of_its_oxygens_on_Si": 0.48, "share_of_its_oxygens_on_Hf": 0.37}, "Gd": {"effective_coordination_number": 5.34, "oxygen_bond_angstrom": 2.274, "share_of_its_oxygens_on_Si": 0.37, "share_of_its_oxygens_on_Hf": 0.56}}, "Si_O_Si_bridges": 38, "oxygens_on_one_Si": 20, "O_O_bonds": 0}, "structure_from_the_learned_potentials": {"cell_angstrom": [10.5, 10.5, 31.0], "elements": "O O O O O Si O Si O O O O Si O Si O Si O Si O O O O Si O Si Si Si O Si O O O Si O Si Si O Si Si O O Si O O Si O Si O O O O O O O Si Si O O O O Si O O O O O O Si O O Si O Hf O O O O Hf Hf O O Hf O O Hf O O Hf O Hf O O O O O Hf O Hf O O O O O O O Hf O O O Hf Hf Hf O O Hf O Hf Hf O O O Hf Hf Hf O O O O O O Hf Hf Hf O O Hf O O O O O O Hf O Gd Ce O Ce O O O O Ce Ce O O O Gd O Gd O O O O Gd O Gd O Gd Ce O O O Ce O O", "tags": "000101110101011001100000000101101110000000101101110011000101111110111101122221211211221121212222121122221221211221121212221111222112111211111212111111111111111111111111111111111", "positions_angstrom": [[1.98, 3.914, 8.062], [7.871, 2.614, 8.18], [5.545, 5.747, 6.684], [5.015, 8.291, 10.559], [4.013, 0.08, 6.104], [3.113, 3.811, 14.724], [3.39, 5.072, 10.51], [2.03, 5.834, 10.878], [9.98, 6.447, 5.303], [10.174, 10.436, 12.183], [4.756, 4.007, 8.452], [6.792, 10.35, 19.862], [0.583, 4.335, 8.792], [7.358, 9.188, 10.177], [4.338, 2.322, 12.51], [0.914, 9.46, 9.042], [7.845, 2.907, 6.565], [7.766, 0.601, 14.502], [1.962, 0.118, 9.643], [8.814, 4.104, 6.044], [8.344, 1.584, 5.73], [6.611, 7.559, 8.361], [1.002, 4.284, 5.649], [5.262, 9.753, 6.72], [1.362, 9.98, 6.528], [8.335, 0.04, 6.252], [10.143, 5.045, 6.143], [10.268, 1.319, 11.387], [5.351, 8.254, 6.097], [7.41, 5.148, 11.14], [9.43, 7.949, 12.046], [2.798, 0.661, 8.356], [9.702, 3.28, 14.849], [6.638, 3.911, 18.6], [4.084, 3.648, 13.406], [9.176, 7.733, 5.941], [5.084, 4.227, 6.882], [10.095, 8.07, 7.238], [2.203, 3.553, 6.474], [0.196, 9.522, 7.593], [6.27, 3.27, 6.314], [4.989, 9.603, 8.307], [6.181, 1.06, 14.427], [9.394, 0.018, 7.507], [8.861, 1.699, 10.619], [4.595, 4.085, 10.096], [2.123, 1.965, 6.169], [7.896, 8.19, 11.445], [5.087, 10.366, 14.717], [5.919, 4.65, 10.81], [6.756, 10.362, 6.591], [8.835, 9.25, 5.323], [7.143, 8.824, 12.75], [0.678, 1.029, 14.707], [10.26, 2.956, 8.965], [2.582, 0.539, 6.757], [6.294, 7.138, 6.814], [5.78, 1.54, 12.848], [7.734, 7.048, 6.133], [8.013, 4.906, 12.619], [0.009, 2.522, 12.494], [0.4, 2.474, 14.101], [8.351, 4.304, 10.108], [1.538, 6.072, 12.425], [1.028, 1.247, 10.358], [10.331, 5.324, 7.745], [4.316, 2.668, 10.901], [0.795, 4.965, 10.247], [8.753, 2.866, 9.499], [2.022, 7.337, 10.331], [3.7, 4.014, 6.066], [5.987, 8.687, 9.338], [3.525, 5.214, 19.858], [1.712, 7.409, 24.17], [5.21, 0.726, 25.697], [10.462, 1.039, 23.871], [5.209, 3.533, 25.635], [1.759, 2.513, 22.092], [8.713, 2.159, 24.165], [5.158, 1.07, 20.285], [6.771, 2.643, 19.751], [1.71, 0.726, 25.693], [3.416, 3.726, 21.492], [3.383, 8.796, 13.218], [5.213, 8.786, 25.644], [5.213, 7.41, 24.174], [5.16, 3.949, 17.923], [1.577, 9.996, 21.032], [3.463, 10.075, 25.269], [9.904, 8.851, 16.202], [10.464, 10.077, 25.267], [6.988, 7.634, 20.175], [3.461, 1.04, 23.877], [8.712, 5.974, 25.695], [5.207, 5.972, 25.697], [6.966, 8.818, 23.692], [8.819, 8.763, 17.813], [10.462, 6.292, 23.875], [3.594, 2.419, 17.753], [5.142, 10.209, 21.828], [1.71, 5.973, 25.691], [3.461, 6.293, 23.875], [1.708, 3.533, 25.63], [6.961, 6.294, 23.882], [1.714, 4.948, 21.653], [3.455, 3.563, 23.68], [10.459, 4.822, 25.26], [5.265, 2.378, 21.979], [10.461, 8.813, 23.689], [8.68, 4.891, 21.612], [0.04, 3.681, 21.544], [3.458, 4.823, 25.261], [5.21, 2.158, 24.168], [8.611, 2.404, 21.962], [3.37, 7.622, 20.246], [6.963, 10.076, 25.273], [5.04, 1.023, 18.036], [1.71, 2.158, 24.161], [6.959, 9.086, 21.579], [1.715, 8.784, 25.639], [8.71, 3.534, 25.634], [10.457, 3.564, 23.677], [1.701, 6.379, 20.21], [5.17, 6.504, 20.371], [10.414, 8.952, 21.598], [0.035, 2.338, 20.042], [6.96, 3.567, 23.682], [6.962, 1.044, 23.884], [8.713, 8.785, 25.647], [5.211, 7.69, 22.035], [7.092, 9.39, 17.107], [6.96, 4.824, 25.266], [6.963, 3.781, 21.609], [3.374, 9.084, 21.576], [8.778, 6.907, 18.249], [8.716, 0.727, 25.694], [8.734, 6.398, 20.216], [1.787, 6.891, 18.051], [10.212, 6.25, 14.876], [5.059, 7.215, 18.263], [10.486, 7.498, 20.218], [3.47, 8.816, 23.687], [10.488, 4.948, 19.753], [8.713, 7.412, 24.175], [6.108, 2.295, 15.426], [8.702, 1.097, 19.995], [5.174, 9.322, 17.786], [5.231, 4.932, 21.734], [10.054, 5.228, 13.245], [1.869, 1.364, 17.855], [1.573, 3.617, 14.143], [2.722, 9.286, 16.629], [3.811, 10.054, 19.663], [0.258, 3.183, 18.113], [1.346, 8.518, 11.965], [3.217, 5.241, 15.454], [2.802, 9.941, 10.829], [9.917, 9.806, 19.167], [8.128, 2.367, 16.055], [3.665, 2.459, 19.892], [1.671, 9.988, 18.771], [8.756, 10.127, 21.656], [3.294, 1.142, 12.932], [6.834, 5.122, 19.723], [3.324, 2.481, 15.681], [1.111, 7.519, 15.981], [7.46, 6.733, 10.869], [3.616, 5.682, 17.569], [8.696, 7.609, 22.03], [9.216, 9.51, 13.96], [2.722, 0.039, 14.848], [2.2, 3.961, 17.827], [9.324, 1.657, 17.762], [0.998, 8.837, 14.088], [4.876, 9.619, 12.201], [7.852, 3.898, 17.588], [1.691, 7.666, 22.091]]}, "structure_after_r2SCAN": {"cell_angstrom": [10.5, 10.5, 31.0], "elements": "O O O O O Si O Si O O O O Si O Si O Si O Si O O O O Si O Si Si Si O Si O O O Si O Si Si O Si Si O O Si O O Si O Si O O O O O O O Si Si O O O O Si O O O O O O Si O O Si O Hf O O O O Hf Hf O O Hf O O Hf O O Hf O Hf O O O O O Hf O Hf O O O O O O O Hf O O O Hf Hf Hf O O Hf O Hf Hf O O O Hf Hf Hf O O O O O O Hf Hf Hf O O Hf O O O O O O Hf O Gd Ce O Ce O O O O Ce Ce O O O Gd O Gd O O O O Gd O Gd O Gd Ce O O O Ce O O", "tags": "000101110101011001100000000101101110000000101101110011000101111110111101122221211211221121212222121122221221211221121212221111222112111211111212111111111111111111111111111111111", "positions_angstrom": [[1.98, 3.914, 8.062], [7.871, 2.614, 8.18], [5.545, 5.747, 6.684], [4.963, 8.205, 10.522], [4.013, 0.08, 6.104], [2.92, 3.852, 14.489], [3.396, 5.151, 10.493], [2.018, 5.885, 10.851], [9.98, 6.447, 5.303], [10.032, 10.367, 12.08], [4.756, 4.007, 8.452], [6.323, 10.51, 19.594], [0.583, 4.335, 8.792], [7.306, 9.127, 10.188], [4.073, 2.266, 12.325], [0.914, 9.46, 9.042], [7.845, 2.907, 6.565], [7.533, 0.696, 14.274], [1.963, 0.118, 9.633], [8.814, 4.104, 6.044], [8.344, 1.584, 5.73], [6.611, 7.559, 8.361], [1.002, 4.284, 5.649], [5.262, 9.753, 6.72], [1.362, 9.98, 6.528], [8.335, 0.04, 6.252], [10.143, 5.045, 6.143], [10.168, 1.256, 11.306], [5.351, 8.254, 6.097], [7.29, 5.034, 11.16], [9.336, 7.819, 11.947], [2.798, 0.661, 8.356], [9.54, 3.46, 14.684], [6.24, 4.082, 18.358], [3.894, 3.63, 13.182], [9.176, 7.733, 5.941], [5.084, 4.227, 6.882], [10.095, 8.07, 7.238], [2.203, 3.553, 6.474], [0.196, 9.522, 7.593], [6.27, 3.27, 6.314], [4.989, 9.603, 8.307], [5.941, 1.079, 14.213], [9.394, 0.018, 7.507], [8.787, 1.587, 10.491], [4.492, 4.048, 10.057], [2.123, 1.965, 6.169], [7.789, 8.073, 11.414], [4.886, 10.356, 14.52], [5.852, 4.421, 10.837], [6.756, 10.362, 6.591], [8.835, 9.25, 5.323], [7.044, 8.707, 12.73], [0.428, 1.145, 14.619], [10.26, 2.956, 8.965], [2.582, 0.539, 6.757], [6.294, 7.138, 6.814], [5.508, 1.456, 12.61], [7.734, 7.048, 6.133], [7.848, 4.852, 12.664], [-0.208, 2.504, 12.369], [0.196, 2.572, 13.961], [8.353, 4.251, 10.192], [1.489, 6.168, 12.381], [0.996, 1.205, 10.366], [10.331, 5.324, 7.745], [4.037, 2.614, 10.725], [0.799, 4.966, 10.251], [8.745, 2.847, 9.487], [1.966, 7.366, 10.256], [3.7, 4.014, 6.066], [5.946, 8.661, 9.328], [3.12, 5.389, 19.616], [1.284, 7.617, 23.882], [4.781, 0.934, 25.41], [10.033, 1.248, 23.583], [4.78, 3.742, 25.347], [1.345, 2.715, 21.801], [8.284, 2.367, 23.877], [4.738, 1.258, 20.077], [6.349, 2.822, 19.496], [1.281, 0.935, 25.405], [2.997, 3.922, 21.237], [3.173, 8.745, 13.17], [4.785, 8.995, 25.356], [4.785, 7.618, 23.886], [4.772, 4.081, 17.663], [1.165, 10.169, 20.801], [3.034, 10.283, 24.981], [9.674, 9.007, 16.086], [10.035, 10.285, 24.979], [6.573, 7.823, 19.918], [3.033, 1.249, 23.589], [8.284, 6.182, 25.407], [4.779, 6.181, 25.409], [6.538, 9.026, 23.404], [8.485, 8.91, 17.624], [10.033, 6.501, 23.587], [3.206, 2.567, 17.548], [4.732, 10.408, 21.6], [1.282, 6.181, 25.403], [3.033, 6.502, 23.587], [1.28, 3.742, 25.342], [6.533, 6.502, 23.594], [1.303, 5.136, 21.39], [3.027, 3.771, 23.392], [10.031, 5.031, 24.972], [4.848, 2.581, 21.713], [10.033, 9.022, 23.401], [8.258, 5.077, 21.318], [-0.367, 3.867, 21.277], [3.03, 5.031, 24.973], [4.782, 2.367, 23.88], [8.188, 2.608, 21.686], [2.977, 7.816, 19.967], [6.535, 10.284, 24.985], [4.64, 1.168, 17.774], [1.282, 2.366, 23.874], [6.539, 9.272, 21.329], [1.287, 8.993, 25.351], [8.282, 3.743, 25.346], [10.028, 3.772, 23.389], [1.307, 6.578, 19.986], [4.761, 6.682, 20.135], [9.978, 9.144, 21.317], [-0.36, 2.522, 19.782], [6.532, 3.776, 23.394], [6.534, 1.252, 23.596], [8.285, 8.994, 25.359], [4.787, 7.891, 21.76], [6.806, 9.53, 16.855], [6.532, 5.032, 24.978], [6.547, 3.973, 21.354], [2.967, 9.264, 21.321], [8.384, 7.057, 18.001], [8.288, 0.936, 25.406], [8.315, 6.582, 19.969], [1.412, 7.024, 17.856], [9.938, 6.43, 14.626], [4.715, 7.386, 18.035], [10.071, 7.652, 19.967], [3.042, 9.025, 23.4], [10.103, 5.101, 19.484], [8.285, 7.621, 23.887], [5.774, 2.357, 15.135], [8.27, 1.299, 19.726], [4.887, 9.492, 17.661], [4.825, 5.127, 21.477], [9.914, 5.32, 13.036], [1.495, 1.529, 17.619], [1.378, 3.706, 13.892], [2.486, 9.399, 16.47], [3.408, 10.261, 19.454], [-0.122, 3.393, 17.878], [1.215, 8.556, 11.884], [3.07, 5.284, 15.186], [2.82, 9.924, 10.79], [9.51, 9.957, 19.009], [7.803, 2.612, 15.777], [3.273, 2.648, 19.636], [1.28, 10.138, 18.54], [8.31, 10.309, 21.395], [2.982, 1.166, 12.826], [6.405, 5.306, 19.46], [3.04, 2.52, 15.456], [0.841, 7.632, 15.817], [7.298, 6.62, 10.864], [3.295, 5.838, 17.324], [8.276, 7.804, 21.749], [8.989, 9.547, 13.902], [2.472, 0.143, 14.725], [1.84, 4.115, 17.496], [8.947, 1.82, 17.482], [0.824, 9.001, 13.984], [4.753, 9.478, 12.202], [7.468, 4.086, 17.352], [1.282, 7.856, 21.804]]}, "run_times": ["melt and quench of 2 cells with the learned potential PET-MAD, 64 runs (177 atoms): 2,506 to 5,642 s each on 4 vCPUs (AMD EPYC, Intel Xeon).", "r²SCAN relaxation in VASP, 128 runs (177 atoms): 2,319 to 20,330 s each on 16 vCPUs (AMD EPYC, Intel Xeon).", "HSE06 single point in VASP, 4 runs (177 atoms): 1,984 to 5,320 s each on 16 vCPUs (AMD EPYC)."]}